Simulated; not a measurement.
{"formula": "BaNb2O6", "space_group": "Pmma", "property": "surface energy and band edges", "of": {"face": "(0 0 1)", "termination": "half a plane of O, with O at 0.96 Å beneath it as cut"}, "method": {"name": "r²SCAN on a slab, with HSE06 for the band edges that are marked so", "program": "dft", "known_error": "In our tests on ten faces, ionisation energies were on average 0.4 eV off in HSE06 and 0.8 in r²SCAN, and up to 1.1 and 1.7 too low (MgO), and seven faces' affinities 0.3 and 0.4 eV off on average, and up to 0.9 and 1.2; the surface energy is untested."}, "notes": ["The cut leaves half of one plane on each side, and a face that ends in a whole plane can have very different values.", "The cut breaks 19.4 Ba–O (2.87 to 3.34 Å) and 4.9 Nb–O (1.94 Å) bonds per nm², for the two new faces together.", "The slab is bare and stoichiometric. A learned potential (PET-OMat) chose its cut and starting positions, from which r²SCAN relaxed it, with its middle held. A reconstruction may have been missed.", "The remaining notes are on the crystal's structure and ground state.", "A real form can lie above another if it is made at high pressure or temperature. DFT can also misrank two forms, as r²SCAN puts rutile above anatase, and hcp Co above bcc.", "The gap in r²SCAN is typically 20 to 30% too narrow, by our tests."], "caution": "Some of these results are doubtful; see the notes after them.", "structure": {"cell": {"a": 10.503, "b": 3.924, "c": 6.163}, "sites": [["Ba", "2e", 0.25, 0, 0.1831], ["Nb", "4j", 0.0774, 0.5, 0.7147], ["O", "2b", 0, 0.5, 0], ["O", "2f", 0.25, 0.5, 0.8437], ["O", "4i", 0.0845, 0, 0.7205], ["O", "4j", 0.1077, 0.5, 0.3969]], "relaxed_in": "r²SCAN", "starting_structure": "a calculated one from the Materials Project", "slab": {"atoms": 108, "thickness_A": 18.5, "surface_cell": {"a": 7.85, "b": 10.5, "gamma": 90.0}}}, "values": {"surface_energy_J_per_m2": null, "ionisation_energy_eV": 6.92, "electron_affinity_eV": 4.57, "ionisation_energy_hse06_eV": 7.65, "electron_affinity_hse06_eV": 4.38, "gap_at_face_eV": 2.34, "tensile_surface_stress_averaged_over_directions_N_per_m": 2.1, "outer_atoms_move_out_from_slab_middle_A": {"O": 0.23}}, "ground_state": {"method": "r²SCAN", "program": "dft", "energy_above_hull_meV_per_atom": 36, "magnetic_order": "none"}, "notes_on_the_results": {"notes": ["Relaxed in a learned potential, the crystal would itself distort in this face's cell. That may have lowered the surface energy by up to 0.16 J/m², so it isn't given as a value. The slab's free planes may have distorted too, so its other values are less sure.", "The surface energy isn't converged with thickness: a thinner slab gives 0.84 J/m².", "Another cut of this face gives 0.97 J/m².", "The remaining notes are on the crystal's structure and ground state.", "The crystal lies 36 meV per atom above another structure of this formula, a measured one (COD 1534920) in space group P2_1/c."]}, "run_times": {"this_property": ["The learned potential PET-OMat, first guess at the structure, which DFT may not use (18 atoms): 7 s on 4 vCPUs (Intel Xeon).", "The learned potential PET-OMat, screening and relaxations of candidate slabs, 4 runs (at most 128 atoms): from 3.0 min (1 face) to 16 min (12 faces) on 16 vCPUs (AMD EPYC), summing to 31 min.", "r²SCAN relaxation in a fixed cell, 8 runs (cell with vacuum): from 23 s (36 atoms, 10 k-points, 9 steps) to 95 s (72 atoms, 9 k-points, 13 steps) on 16 vCPUs (AMD EPYC), summing to 7.1 min.", "r²SCAN single point, 16 runs: from 17 s (36 atoms, 12 k-points, cell with vacuum) to 5.2 min (90 atoms, 56 k-points, cell with vacuum) on 16 vCPUs (AMD EPYC), summing to 19 min.", "r²SCAN single point, 9 runs: from 8 s (18 atoms, 56 k-points) to 30 s (36 atoms, 8 k-points, cell with vacuum) on 4 vCPUs (AMD EPYC), summing to 2.9 min.", "r²SCAN single point with band energies, 4 runs (cell with vacuum): from 34 s (54 atoms, 12 k-points, bands at 21 k-points) to 2.5 min (72 atoms, 12 k-points, bands at 20 k-points) on 16 vCPUs, summing to 5.3 min.", "r²SCAN single point with band energies, 2 runs (18 atoms, bands at 1 k-point): 5 s (30 k-points) and 8 s (48 k-points) on 4 vCPUs (AMD EPYC).", "HSE06 single point with band energies (18 atoms, 48 k-points, bands at 1 k-point): 17 s on 16 vCPUs (AMD EPYC).", "HSE06 single point, 4 runs (cell with vacuum): from 5.5 min (36 atoms, 4 k-points) to 74 min (72 atoms, 4 k-points) on 16 vCPUs (AMD EPYC), summing to 94 min.", "Together these used 42 vCPU-hours.", "These runs were for 7 cuts of its faces together."]}}